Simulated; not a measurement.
{"formula": "Sr2MoO4", "space_group": "Pbca", "property": "lattice thermal conductivity", "of": {"temperature_K": 600}, "method": {"name": "the phonons' Boltzmann equation with three-phonon, four-phonon and isotope scattering but none by spins, and wave-like tunnelling between branches, on forces from r²SCAN+U", "program": "The DFT code, phono3py 4.13 and FourPhonon 1.3, with our own scripts for the force constants", "known_error": "Our test against measurement left out runs that failed such a check."}, "notes": ["The crystal is taken as perfectly ordered, and any mixing of its elements on one kind of site, as in a solid solution, would usually lower the conductivity, and greatly if their masses differ widely.", "The forces are those of the antiferromagnetic state that was calculated, at 0 K. Heat that the spins carry is left out, and so is their scattering of phonons. That scattering would lower the lattice's part, above all where the spins are disordered. In our test at 300 K, MnF₂, MnO and MnTe, and NiO and Fe₂O₃ with a U, came out at 0.7 to 1.4 times their measured conductivities, but Cr₂O₃ at 3.4 times.", "An element's sites are numbered in the order in which the structure lists them.", "Wavevectors q are in the reciprocal axes of the conventional cell.", "The remaining notes are on the crystal's structure and ground state.", "The crystal's structure is within 0.1 Å of space group Cmce.", "The gap in r²SCAN+U may be too narrow, but a U on Mo or W can also open a gap in a crystal that is really a metal.", "r²SCAN+U can choose the wrong magnetic order, or give one to a crystal that really has none."], "caution": "Some of these results are doubtful; see the notes after them.", "values": {"conductivity_W_per_m_K": null}, "structure": {"cell": {"a": 5.646, "b": 12.471, "c": 5.756}, "sites": [["Sr", "8c", -0.0004, 0.1442, 0.4887], ["Mo", "4a", 0, 0, 0], ["O", "8c", -0.0011, 0.6621, 0.4638], ["O", "8c", 0.2452, 0.5112, 0.7448]], "relaxed_in": "r²SCAN+U (U = 2.7 eV on Mo)", "starting_structure": "a calculated one from the Alexandria database"}, "ground_state": {"method": "r²SCAN+U", "program": "dft", "energy_above_hull_meV_per_atom": 0, "magnetic_order": "antiferromagnetic"}, "notes_on_the_results": {"notes": ["Those differ slightly, which adds to the error of any difference between the runs, and can by itself fail a check.", "The conductivity isn't settled, since the fitted force constants miss the cubic forces by 33.6%, where the limit is 25%. That is a failure of the fit, which in a magnet or a metal can come of the electrons changing their state as the atoms move.", "Its phonons' widths are on average 8.1% of their frequencies, where we trust this perturbation theory only up to 8%. The solution itself came to 1.78 W/(m K), as a mean over directions. That and the figures below may be far off, and count as no values. In our tests, crystals that were too anharmonic mostly came out at 0.4 to 0.9 times their measured conductivities, but CuI at 4 times. The force constants were fitted to the forces in 50 randomly displaced supercells, with Born charges found by perturbation theory with PBEsol+U, on the crystal as relaxed in that, with a U of 4.38 eV on Mo.", "By direction, the solution came to 1.89 W/(m K) along a, 1.62 along b and 1.84 along c.", "The heat capacity is 2.71 MJ/(m³ K). In displacements as large as classical thermal motion's, the cubic forces are 23% of the harmonic ones. The strongest bonds set that figure, which says little of a loosely held atom. Over all the modes, most of which carry little heat, the phonons' widths are on average 8.1% of their frequencies. Four-phonon collisions make 17% of the scattering of those that carry the heat.", "Half of the heat is carried by phonons below 65 cm⁻¹, and nine tenths below 380, in a spectrum that reaches 807 and whose widest gap runs from 418 to 469. Half is carried by free paths of over 5.7 nm, in modes that hold 0.90% of the heat capacity. Half is carried by phonons that are faster than 2.9 km/s, and half by those that live longer than 1.5 ps. These medians follow whichever modes still carry the heat, so more scattering can raise them.", "By frequency, in steps of 100 cm⁻¹ from zero, the shares of the heat are 63, 14, 7, 7, 1 and 5%, with 3% above 600. By branch, counted from the lowest at each wavevector, the first 6 carry 18, 21, 10, 4, 4 and 2%, and the other 78 together 41%.", "These are the 8 modes with the largest shares of the heat on this mesh of 189 wavevectors, each with its number of equivalent wavevectors, its frequency, speed and lifetime, and their joint share: branch 3 at q = (1/9, 0, 0), ×2, 40 cm⁻¹, 5.8 km/s, 9.2 ps, 4.0%; branch 2 at q = (0, 0, 1/7), ×2, 30 cm⁻¹, 3.4 km/s, 14 ps, 2.9%; branch 2 at q = (1/9, 0, 0), ×2, 27 cm⁻¹, 4.0 km/s, 14 ps, 2.8%; branch 2 at q = (1/9, 0, 1/7), ×4, 32 cm⁻¹, 3.1 km/s, 9.0 ps, 2.5%; branch 1 at q = (0, 0, 1/7), ×2, 25 cm⁻¹, 2.9 km/s, 16 ps, 2.5%; branch 2 at q = (0, 1/3, 1/7), ×4, 41 cm⁻¹, 3.3 km/s, 7.0 ps, 2.5%; branch 3 at q = (0, 0, 1/7), ×2, 45 cm⁻¹, 4.7 km/s, 5.9 ps, 2.4%; branch 1 at q = (1/9, 0, 0), ×2, 20 cm⁻¹, 3.0 km/s, 20 ps, 2.4%. The modes nearest Γ also stand for the longer waves that the mesh misses, so their shares, and those of the lowest frequencies, depend on the mesh. The four-phonon rates are sampled at random, so the lifetime and share of a mode that is scattered mostly that way can be far off.", "It would be 18% higher without four-phonon scattering, the same with one isotope of each element, and the same by relaxation times, which treat every collision as resisting the flow. Tunnelling between modes gives 35% of it, or 0.63 W/(m K), which is left out of the shares of the heat above. Our own correction for the longest sound waves, which phono3py's mesh samples poorly, gives 10% of the conductivity. In grains of 100 nm, whose walls scatter every phonon, it is 1.64 W/(m K), or 92% as much. That includes 0.63 W/(m K) of tunnelling, which was calculated again with the walls' scattering added to the modes' widths. Of the heat in those grains, tunnelling aside, half is carried below 74 cm⁻¹ and nine tenths below 399, and the lowest three branches carry 43%. With tunnelling, the conductivity within such a grain is 1.70 W/(m K) along a, 1.52 along b and 1.68 along c. Tunnelling isn't calculated again for the mean values without four-phonon scattering and with one isotope of each element, but is held at 0.63 W/(m K).", "By the fitted force constants, the lowest optical mode at Γ is 55 cm⁻¹, with 68% of its kinetic energy on O (47% on O1 and 21% on O2) and 32% on Sr; and the lowest mode of the waves that double the cell, at q = (0, 1/2, 0), is 40 cm⁻¹, moving the atoms mostly along a, with 56% of its kinetic energy on Sr, 27% on Mo and 17% on O (10% on O2). A mode can be low because its atoms are heavy, so these shares needn't show which atom is held most loosely.", "At 600 K its phonons are strongly damped. Heat then also shifts their frequencies, which is left out, and can change the value by a third or more.", "Its harmonic spectrum, by frozen waves, leaves it unsettled whether any mode is imaginary. The lowest came out at 2i cm⁻¹ at Γ.", "The remaining notes are on the crystal's structure and ground state.", "Against the structure on which the magnetic orders were first compared, the lowest one's relaxation strains the crystal by up to 1.9% and shifts atoms by up to 0.06 Å."]}, "run_times": {"this_property": ["Drawing of randomly displaced supercells: 3 s on 4 vCPUs (AMD EPYC).", "r²SCAN+U single point, with its SCF unconverged, 4 runs (140 atoms, spin-polarised): from 50 min (6 k-points) to 72 min (8 k-points) on 16 vCPUs (AMD EPYC), summing to 4.0 h.", "r²SCAN+U single point, 4 runs (140 atoms, spin-polarised): from 30 min (6 k-points) to 83 min (8 k-points) on 32 vCPUs, summing to 3.9 h.", "r²SCAN+U single point, 50 runs (spin-polarised): from 69 s (84 atoms, 2×2×2 k-mesh) to 25 min (140 atoms, 16 k-points) on 16 vCPUs (AMD EPYC), summing to 5.5 h.", "PBEsol+U single point, 2 runs (28 atoms, 24 k-points, spin-polarised): 25 to 31 s each on 4 vCPUs (AMD EPYC).", "PBEsol+U search for the lowest filling of the orbitals (28 atoms, 8 k-points, spin-polarised, light settings): 2.8 min on 4 vCPUs (AMD EPYC).", "PBEsol+U relaxation, 2 runs (28 atoms, spin-polarised): 30 s (100 k-points, 2 steps) and 31 s (24 k-points, 9 steps) on 16 vCPUs (AMD EPYC).", "PBEsol+U single point with band energies, 4 runs (28 atoms, 100 k-points, spin-polarised): from 24 s (bands at 10 k-points) to 45 s (bands at 77 k-points) on 16 vCPUs (AMD EPYC), summing to 2.2 min.", "PBEsol+U DFPT permittivity and Born charges with their ground state (28 atoms, 60 k-points, further k-points of its own for the field's response, spin-polarised): 2.8 min on 16 vCPUs (AMD EPYC).", "phono3py and FourPhonon, phonon Boltzmann transport with three-phonon scattering and randomly sampled four-phonon processes, after a fit of force constants to given forces (28 atoms, 189 three-phonon q-points): 7.3 min on 16 vCPUs (AMD EPYC).", "Together these used 282 vCPU-hours."]}}